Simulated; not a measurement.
{"material": "amorphous Sb₃₄As₂₃Se₄₃", "family": "selector and phase-change alloys", "design": {"base": "Se", "second": "Sb", "second_percent": 34, "third": "As", "third_percent": 23, "fourth": null, "fourth_percent": 0}, "nominal_atomic_percent": {"As": 23.0, "Sb": 34.0, "Se": 43.0}, "method": "One cell of this glass, which learned potentials quenched from the melt and DFT then relaxed. One cell's values scatter about the glass's. The melts were cooled under a load, which was chosen to bring six trial glasses near their measured densities. So fast a quench leaves more disorder than a real glass has, and the composition may really crystallise or unmix. VASP then calculated the cells in r²SCAN+rVV10 at one k-point, without spin. A cell counts as relaxed if no force is over 0.15 eV/Å. A learned potential proposes how the ions follow a strain or a field, and directions in which it slides are pinned. That can leave one cell's modulus a fifth too high. The moduli are Voigt's averages, an upper bound. Neighbours are counted within 0.4 Å of the sum of their covalent radii but not across four-membered rings, and their means are over the atoms. The mean bond length averages each kind of bond's median. The formation energy is from the elements' crystals and molecules, whose runs had their own cutoff and k-meshes, with no correction. The electrons' responses are plain r²SCAN's. The spectrum is of independent electrons on a finer mesh, with the empty bands raised by HSE06's shift. Tauc's line is fitted where α is 100,000 to 400,000 per cm. The index is at 1550 nm, from that spectrum alone. The index leaves out the defects' absorption, below the Tauc gap or under 0.25 eV in r²SCAN. A nearly gapless cell's index can be a fifth from the others'.", "check_against_measurements": {"summary": "Against measurements on chalcogenide films and glasses, this method's mean error, and its root-mean-square error in a change, were: density 3% low and 4% (32 cases, and 1 with no value); Young's modulus 14% low and 20% (32 cases); index 7% high and 11% (18 cases); dielectric constant κ 4% high and 24% (8 cases, and 2 with no value); Tauc gap 22% low and 29% (27 cases). Over amorphous materials of all sorts, they were 1% high and 2% for 50 bond lengths, and 1% high and 13% for 53 coordination numbers. Between like materials the Tauc gap did no better than predicting no change. There were too few cases to judge dielectric constant κ. No formation energy or thermal conductivity was compared.", "properties": {"density": {"bar": "met", "least_change_taken_as_resolved": "10%"}, "Young's modulus": {"bar": "missed, with an error in a change of 20%, against a bar of 13% and 44% for predicting no change", "least_change_taken_as_resolved": "22%"}, "refractive index": {"bar": "missed, with an error in a change of 11%, against a bar of 3.5% and 22% for predicting no change", "least_change_taken_as_resolved": "13%"}, "mean bond length": {"bar": "missed, with an error in a change of 2.7% among films, against a bar of 2% and 22% for predicting no change", "least_change_taken_as_resolved": "4%"}, "mean coordination number": {"bar": "missed, with an error in a change of 13% (15% among films), against a bar of 10% and 69% for predicting no change", "least_change_taken_as_resolved": "17%"}}, "failed": {"Tauc gap, between like materials": "an error in a change of 29%, against a bar of 9% and 24% for predicting no change"}}, "atoms_in_the_cell": {"As": 23, "Sb": 33, "Se": 42}, "density_g_per_cm3": 5.213, "youngs_modulus_gpa": 22.687, "mean_coordination": 2.694, "mean_bond_length_angstrom": 2.627, "formation_energy_ev_per_atom": -0.08, "static_dielectric_constant": 26.056, "refractive_index": 3.689, "tauc_gap_ev": 1.06, "bulk_modulus_gpa": 16.829, "shear_modulus_gpa": 8.895, "electronic_dielectric_constant": 12.082, "hse06_gap_between_levels_at_gamma_ev": 1.11, "failures": [], "structure_from_the_learned_potential": {"cubic_cell_side_angstrom": 14.042, "positions_angstrom": {"As": [[11.077, 5.425, 1.058], [9.286, 11.405, 7.213], [6.061, 0.119, 10.367], [5.0, 1.696, 0.033], [5.16, 5.359, 7.757], [9.363, 8.607, 5.204], [0.973, 14.004, 1.239], [0.643, 2.177, 6.481], [9.902, 9.04, 7.556], [14.009, 1.602, 2.719], [12.871, 3.718, 6.817], [3.281, 2.926, 1.399], [13.271, 9.788, 6.279], [3.948, 9.041, 2.495], [9.4, 11.912, 9.562], [13.199, 6.607, 1.0], [1.633, 1.854, 13.832], [12.854, 7.243, 12.669], [2.902, 1.61, 3.47], [4.031, 4.335, 11.048], [5.907, 5.642, 10.128], [13.025, 13.111, 0.039], [11.512, 11.51, 5.971]], "Sb": [[5.221, 9.568, 6.792], [13.902, 10.841, 8.664], [2.366, 3.691, 5.079], [2.6, 6.533, 11.555], [6.533, 9.341, 3.068], [5.672, 13.147, 7.88], [11.483, 1.771, 2.046], [1.107, 0.402, 8.877], [2.568, 10.048, 5.579], [7.117, 10.336, 10.085], [4.699, 8.581, 13.967], [13.029, 7.137, 6.624], [13.098, 8.447, 3.077], [9.844, 2.904, 12.664], [2.915, 11.4, 1.822], [6.18, 4.994, 2.22], [9.501, 10.98, 13.087], [9.273, 7.236, 2.015], [9.468, 5.258, 9.478], [0.643, 4.684, 2.858], [2.966, 10.382, 10.733], [2.89, 3.771, 8.69], [6.292, 6.982, 5.92], [8.734, 2.255, 3.621], [6.767, 3.116, 7.469], [8.639, 0.406, 9.607], [13.392, 10.485, 13.551], [5.136, 0.551, 4.559], [13.432, 4.673, 9.408], [11.048, 1.885, 7.466], [12.396, 13.841, 11.538], [13.766, 0.138, 4.938], [7.767, 13.567, 1.088]], "Se": [[2.947, 12.292, 4.332], [10.382, 10.505, 4.119], [6.588, 10.97, 5.072], [9.426, 0.369, 12.277], [6.299, 2.961, 4.647], [11.22, 13.157, 1.55], [2.48, 9.807, 13.262], [2.197, 11.572, 7.698], [11.239, 0.697, 5.089], [8.024, 2.505, 1.151], [11.768, 11.239, 11.423], [7.345, 10.846, 1.091], [4.6, 6.273, 3.929], [0.997, 7.068, 4.061], [7.268, 6.677, 0.434], [1.027, 2.528, 10.344], [10.99, 6.819, 4.97], [6.055, 12.213, 11.732], [7.319, 3.623, 10.304], [3.597, 6.24, 14.008], [0.358, 10.654, 2.262], [11.037, 3.191, 10.254], [8.41, 13.666, 3.569], [12.191, 4.343, 3.452], [7.962, 7.937, 8.391], [0.896, 13.042, 11.233], [3.364, 0.723, 12.6], [12.232, 2.547, 13.678], [1.571, 5.981, 8.484], [12.598, 13.917, 8.424], [11.125, 9.63, 0.561], [11.865, 6.898, 9.016], [5.206, 13.878, 1.545], [10.67, 6.268, 12.655], [0.222, 5.27, 12.212], [9.077, 4.383, 7.003], [7.782, 0.208, 6.859], [8.342, 5.401, 3.658], [8.521, 8.974, 11.811], [4.701, 8.486, 10.443], [4.108, 1.008, 7.038], [0.845, 8.938, 10.092]]}}, "structure_relaxed_by_dft": {"cubic_cell_side_angstrom": 14.236, "positions_angstrom": {"As": [[11.051, 5.554, 1.101], [9.295, 11.488, 7.241], [6.242, 0.255, 10.518], [5.042, 1.633, 0.101], [5.271, 5.447, 7.747], [9.569, 8.634, 5.347], [1.005, 14.174, 1.364], [0.684, 2.148, 6.516], [10.037, 9.177, 7.716], [14.091, 1.652, 2.704], [13.134, 3.784, 6.693], [3.309, 2.885, 1.439], [13.415, 9.958, 6.371], [4.066, 9.086, 2.348], [9.596, 12.088, 9.597], [13.34, 6.517, 0.886], [1.637, 1.775, 14.077], [12.735, 7.282, 12.794], [2.938, 1.537, 3.501], [4.17, 4.448, 11.133], [6.013, 5.731, 10.125], [13.332, 13.259, 0.046], [11.558, 11.634, 6.105]], "Sb": [[5.425, 9.908, 6.844], [14.06, 11.026, 8.728], [2.476, 3.607, 5.136], [2.809, 6.72, 11.583], [6.635, 9.514, 3.041], [5.634, 13.412, 8.086], [11.575, 1.653, 1.839], [1.13, 0.49, 9.128], [2.688, 10.173, 5.754], [7.353, 10.686, 10.265], [4.864, 8.793, 14.025], [13.301, 7.289, 6.726], [13.253, 8.417, 2.909], [10.033, 2.921, 12.694], [2.913, 11.412, 1.797], [6.198, 5.219, 2.419], [9.628, 11.192, 13.369], [9.337, 7.377, 2.178], [9.563, 5.338, 9.504], [0.596, 4.694, 3.179], [2.901, 10.461, 10.905], [2.939, 3.866, 8.829], [6.548, 7.241, 6.167], [8.851, 2.304, 3.639], [6.874, 3.192, 7.529], [8.804, 0.394, 9.591], [13.534, 10.609, 13.736], [5.199, 0.542, 4.626], [13.656, 4.908, 9.63], [11.244, 1.919, 7.519], [12.57, 14.046, 11.757], [13.898, 0.18, 4.932], [7.837, 13.865, 1.087]], "Se": [[2.934, 12.311, 4.312], [10.528, 10.553, 4.232], [6.545, 11.268, 4.923], [9.636, 0.365, 12.314], [6.426, 2.977, 4.746], [11.472, 13.288, 1.541], [2.436, 9.699, 13.371], [2.208, 11.717, 7.817], [11.37, 0.677, 5.213], [8.016, 2.506, 1.222], [11.891, 11.464, 11.671], [7.467, 11.063, 1.093], [4.757, 6.476, 4.175], [0.931, 7.146, 4.172], [7.316, 6.874, 0.583], [1.204, 2.651, 10.552], [11.204, 6.862, 5.165], [6.31, 12.541, 11.893], [7.499, 3.78, 10.407], [4.033, 6.331, 13.95], [0.337, 10.632, 2.251], [11.234, 3.344, 10.354], [8.608, 13.887, 3.539], [12.576, 4.028, 4.323], [8.109, 8.012, 8.584], [0.894, 13.249, 11.362], [3.404, 0.677, 12.852], [12.411, 2.542, 13.777], [1.658, 6.133, 8.705], [12.808, 0.016, 8.624], [11.271, 9.776, 0.592], [12.079, 7.004, 9.134], [5.271, 13.968, 1.575], [10.545, 6.229, 13.052], [14.096, 5.362, 12.209], [9.19, 4.425, 7.037], [7.753, 0.121, 6.958], [8.452, 5.491, 3.766], [8.654, 9.229, 12.005], [4.557, 8.476, 10.473], [4.095, 1.043, 7.047], [0.712, 9.147, 10.284]]}}, "run_times": ["melt and quench on a learned NEP in LAMMPS, and an anneal on PET-MAD-S 1.6, 6 runs (98 to 102 atoms): 1,102 to 1,167 s each on 4 vCPUs (AMD EPYC).", "r²SCAN+rVV10 relaxation in VASP, 6 runs (98 to 102 atoms): 431 to 1,060 s each on 16 vCPUs (AMD EPYC, Intel Xeon).", "r²SCAN response to a field in VASP, 3 runs (98 to 102 atoms): 1,779 to 3,128 s each on 16 vCPUs (AMD EPYC).", "r²SCAN+rVV10 force constants in VASP, 3 runs (98 to 102 atoms): 443 to 846 s each on 16 vCPUs (AMD EPYC).", "r²SCAN+rVV10 elastic constants in VASP, 6 runs (98 to 102 atoms): 630 to 1,368 s each on 16 vCPUs (AMD EPYC).", "HSE06 levels in VASP, 4 runs (98 to 102 atoms): 158 to 191 s each on 16 vCPUs (AMD EPYC, Intel Xeon).", "r²SCAN optical spectrum in VASP, 4 runs (98 to 102 atoms): 406 to 783 s each on 16 vCPUs (AMD EPYC).", "r²SCAN response to a field in VASP, with no result: 90 s on 16 vCPUs (Intel Xeon)."]}